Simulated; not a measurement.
{"material": "Ru(0001) on C(001) (diamond structure)", "family": "metal films on covalent crystals", "design": {"metal": "Ru(0001)", "substrate": "diamond(001)"}, "interface": "Ru(0001) on C(001) (diamond structure)", "metal_structure": "hcp", "model": "A clean film on a clean face, at 0 K. It is strained to a common cell with at least six of its atoms to a layer, and never to a smaller one or a multiple of that, even where the two lattices match, so it usually meets the face at many different sites. The work of adhesion is the work to part them, or twice the metal's surface energy if that is less. The contact angle follows from it by the Young–Dupré equation.", "method": "r²SCAN+rVV10 with PAW at 450 eV, in the DFT code. The learned potential PET-MAD searched for the face's reconstruction and the film's placing, and DFT relaxed the lowest that it found, with the ceramic's lower half held and the film's outer layers rigid. There is no dipole correction. Each material's crystal and surface energy, and an insulator's band edges, were calculated once beforehand, and aren't among this design's timed runs.", "check_against_measurements": {"summary": "This method failed its check. The work of adhesion was compared with published wetting, mostly read at second hand. Nearly all is of liquid drops, whose works were divided by 0.78, the median ratio of the liquids' measured tensions to the calculated surface energies. On 27 pairs, changes were 0.65 J/m² off, where 0.45 was allowed and predicting none gives 0.61, and the values were 0.7 J/m² too high on average, perhaps because the measured faces were oxidised. Changes of metal on one crystal were 0.44 off, against 0.70, and changes of crystal 0.92, against 0.36. The angle was not scored, and the height and the barrier are unchecked. Only six of the listed crystals were compared, and no film of Sb, Bi or a compound.", "properties": {}}, "work_of_adhesion_J_per_m2": 4.09, "work_to_part_J_per_m2": 4.09, "work_to_part_before_sides_relax_J_per_m2": 5.31, "work_to_part_by_PET_MAD_J_per_m2": 3.03, "given_back_as_sides_relax_J_per_m2": {"film": 0.15, "ceramic": 1.07}, "contact_angle_degrees": 75, "metal_surface_energy_J_per_m2": 3.24, "ceramic_surface_energy_mean_of_both_faces_J_per_m2": 5.57, "first_layer_above_highest_ceramic_atom_angstrom": 1.99, "first_layer_to_nearest_ceramic_atom": {"Ru–C": {"least_angstrom": 2.06, "mean_angstrom": 2.24, "film_atoms": 12, "film_atoms_near_the_least": 10, "near_means_within_angstrom": 0.35}}, "in_the_top_angstrom_of_a_cell_of_the_bare_face": "4 C", "area_angstrom2": 76.0, "film_principal_strains": [0.0611, -0.052], "angle_as_laid_between_film_shortest_in_plane_bond_and_face_shortest_repeat_degrees": 8.7, "k_mesh": [5, 2, 1], "electron_barrier_with_HSE06_edges_eV": 4.5, "ceramic_HSE06_gap_on_its_mesh_eV": 5.34, "barrier_range_over_the_middle_atoms_eV": 0.43, "barrier_definition": "The bulk's HSE06 conduction edge, lined up on the electrostatic potential at the slab's middle atoms, less the slab's r²SCAN+rVV10 Fermi level. The range is the span of those atoms' line-ups. That span is between single sites of a thin, relaxed slab, and isn't the mean's error. In 173 test designs the innermost atoms alone moved the mean by at most about 0.25 eV.", "bulk_HSE06_and_r2SCAN_edges_seconds_on_16_CPUs": 7, "structure_relaxed_by_PET_MAD": {"cell_angstrom": [[5.032, 2.516, 0.0], [-5.032, 12.58, 0.0], [0.0, 0.0, 27.166]], "elements": ["C", "C", "C", "C", "C", "C", "C", "C", "C", "C", "C", "C", "C", "C", "C", "C", "C", "C", "C", "C", "C", "C", "C", "C", "C", "C", "C", "C", "C", "C", "C", "C", "C", "C", "C", "C", "C", "C", "C", "C", "C", "C", "C", "C", "C", "C", "C", "C", "C", "C", "C", "C", "C", "C", "C", "C", "C", "C", "C", "C", "C", "C", "C", "C", "C", "C", "C", "C", "C", "C", "C", "C", "C", "C", "C", "C", "C", "C", "C", "C", "C", "C", "C", "C", "C", "C", "C", "C", "C", "C", "C", "C", "C", "C", "C", "C", "C", "C", "C", "C", "C", "C", "C", "C", "C", "C", "C", "C", "C", "C", "C", "C", "C", "C", "C", "C", "C", "C", "C", "C", "Ru", "Ru", "Ru", "Ru", "Ru", "Ru", "Ru", "Ru", "Ru", "Ru", "Ru", "Ru", "Ru", "Ru", "Ru", "Ru", "Ru", "Ru", "Ru", "Ru", "Ru", "Ru", "Ru", "Ru", "Ru", "Ru", "Ru", "Ru", "Ru", "Ru", "Ru", "Ru", "Ru", "Ru", "Ru", "Ru", "Ru", "Ru", "Ru", "Ru", "Ru", "Ru", "Ru", "Ru", "Ru", "Ru", "Ru", "Ru"], "positions_angstrom": [[0.687, 1.26, 5.5], [0.687, 3.776, 5.5], [0.687, 6.292, 5.5], [0.687, 8.807, 5.5], [0.687, 11.323, 5.5], [-4.344, 11.323, 5.5], [-0.688, 13.839, 5.5], [4.344, 3.776, 5.5], [-0.688, 3.776, 5.5], [-0.688, 6.292, 5.5], [-0.688, 8.808, 5.5], [-0.688, 11.323, 5.5], [-3.866, 12.581, 6.179], [1.165, 2.517, 6.179], [1.165, 5.033, 6.179], [1.165, 7.549, 6.179], [1.165, 10.065, 6.179], [-3.866, 10.065, 6.179], [-1.166, 12.581, 6.179], [3.866, 2.518, 6.179], [3.866, 5.034, 6.179], [-1.166, 5.034, 6.179], [-1.166, 7.549, 6.179], [-1.166, 10.065, 6.179], [-0.0, 0.001, 7.237], [-0.0, 2.517, 7.237], [-0.0, 5.033, 7.237], [-0.0, 7.549, 7.237], [-0.0, 10.065, 7.237], [-0.0, 12.581, 7.237], [-2.516, 12.581, 6.983], [2.516, 2.517, 6.983], [2.516, 5.033, 6.983], [2.516, 7.549, 6.983], [-2.516, 7.549, 6.983], [-2.516, 10.065, 6.983], [2.516, 1.259, 7.928], [2.516, 3.775, 7.928], [2.516, 6.291, 7.928], [-2.516, 6.291, 7.928], [-2.516, 8.806, 7.928], [-2.516, 11.322, 7.928], [-0.0, 1.259, 8.072], [-0.0, 3.775, 8.072], [-0.0, 6.291, 8.072], [-0.0, 8.807, 8.072], [-0.0, 11.323, 8.072], [-0.0, 13.838, 8.072], [1.258, 1.258, 8.896], [1.258, 3.774, 8.896], [1.258, 6.29, 8.896], [1.258, 8.806, 8.896], [1.258, 11.322, 8.896], [-3.774, 11.322, 8.896], [-1.258, 13.838, 8.896], [3.774, 3.774, 8.896], [-1.258, 3.774, 8.896], [-1.258, 6.29, 8.896], [-1.258, 8.806, 8.896], [-1.258, 11.322, 8.896], [-3.75, 12.58, 9.785], [1.279, 2.515, 9.785], [1.279, 5.032, 9.785], [1.279, 7.548, 9.784], [1.28, 10.062, 9.786], [-3.75, 10.063, 9.785], [-1.279, 12.582, 9.785], [3.751, 2.516, 9.783], [3.749, 5.032, 9.785], [-1.283, 5.033, 9.784], [-1.282, 7.549, 9.784], [-1.281, 10.064, 9.785], [0.0, -0.001, 10.618], [-0.004, 2.515, 10.62], [-0.003, 5.034, 10.62], [-0.003, 7.55, 10.619], [-0.001, 10.064, 10.622], [0.002, 12.58, 10.622], [-2.513, 12.581, 10.733], [2.516, 2.515, 10.731], [2.513, 5.031, 10.734], [2.512, 7.548, 10.731], [-2.518, 7.547, 10.733], [-2.515, 10.064, 10.732], [2.52, 1.26, 11.661], [2.513, 3.768, 11.66], [2.51, 6.294, 11.659], [-2.523, 6.289, 11.66], [-2.519, 8.806, 11.66], [-2.51, 11.325, 11.66], [0.006, 13.841, 11.469], [-0.002, 1.253, 11.465], [-0.006, 3.775, 11.463], [-0.002, 6.297, 11.464], [-0.003, 8.805, 11.472], [0.004, 11.321, 11.47], [1.17, 1.265, 12.472], [1.166, 3.776, 12.475], [1.167, 6.299, 12.472], [1.162, 8.81, 12.477], [1.171, 11.327, 12.473], [-3.852, 11.332, 12.472], [-1.16, 13.832, 12.475], [3.854, 3.761, 12.473], [-1.184, 3.772, 12.476], [-1.177, 6.288, 12.471], [-1.178, 8.802, 12.475], [-1.164, 11.318, 12.473], [-4.204, 12.597, 13.285], [0.766, 2.521, 13.255], [0.779, 5.038, 13.233], [0.79, 7.553, 13.262], [0.797, 10.074, 13.271], [0.819, 12.596, 13.27], [-0.78, 12.57, 13.264], [4.244, 2.505, 13.263], [-0.807, 2.508, 13.231], [-0.778, 5.031, 13.254], [-0.825, 7.538, 13.287], [-0.806, 10.054, 13.276], [0.998, 10.355, 15.341], [3.607, 11.87, 15.218], [1.344, 13.038, 15.292], [-0.717, 14.717, 15.306], [3.959, 14.562, 15.267], [1.693, 15.706, 15.254], [-0.141, 17.5, 15.177], [-2.376, 18.715, 15.417], [2.247, 18.601, 15.389], [0.124, 20.117, 15.198], [-1.779, 21.822, 15.158], [0.691, 22.795, 15.31], [2.595, 10.457, 17.37], [5.062, 11.665, 17.383], [3.014, 13.19, 17.366], [0.887, 14.595, 17.389], [0.462, 11.883, 17.386], [3.409, 15.904, 17.368], [1.314, 17.315, 17.409], [-0.747, 18.828, 17.381], [-1.152, 16.152, 17.382], [1.678, 20.03, 17.418], [-0.382, 21.539, 17.345], [-2.841, 20.323, 17.379], [1.031, 10.465, 19.538], [3.547, 11.723, 19.538], [1.45, 13.191, 19.538], [-0.646, 14.659, 19.538], [3.966, 14.449, 19.538], [1.87, 15.916, 19.538], [-0.227, 17.384, 19.538], [-2.323, 18.852, 19.538], [2.289, 18.642, 19.538], [0.192, 20.11, 19.538], [-1.904, 21.577, 19.538], [0.612, 22.835, 19.538], [2.569, 10.396, 21.666], [5.085, 11.654, 21.666], [2.988, 13.121, 21.666], [0.891, 14.589, 21.666], [0.472, 11.863, 21.666], [3.407, 15.847, 21.666], [1.311, 17.314, 21.666], [-0.786, 18.782, 21.666], [-1.205, 16.056, 21.666], [1.73, 20.04, 21.666], [-0.367, 21.508, 21.666], [-2.882, 20.25, 21.666]]}, "structure_relaxed_by_DFT": {"cell_angstrom": [[5.032, 2.516, 0.0], [-5.032, 12.58, 0.0], [0.0, 0.0, 27.166]], "elements": ["C", "C", "C", "C", "C", "C", "C", "C", "C", "C", "C", "C", "C", "C", "C", "C", "C", "C", "C", "C", "C", "C", "C", "C", "C", "C", "C", "C", "C", "C", "C", "C", "C", "C", "C", "C", "C", "C", "C", "C", "C", "C", "C", "C", "C", "C", "C", "C", "C", "C", "C", "C", "C", "C", "C", "C", "C", "C", "C", "C", "C", "C", "C", "C", "C", "C", "C", "C", "C", "C", "C", "C", "C", "C", "C", "C", "C", "C", "C", "C", "C", "C", "C", "C", "C", "C", "C", "C", "C", "C", "C", "C", "C", "C", "C", "C", "C", "C", "C", "C", "C", "C", "C", "C", "C", "C", "C", "C", "C", "C", "C", "C", "C", "C", "C", "C", "C", "C", "C", "C", "Ru", "Ru", "Ru", "Ru", "Ru", "Ru", "Ru", "Ru", "Ru", "Ru", "Ru", "Ru", "Ru", "Ru", "Ru", "Ru", "Ru", "Ru", "Ru", "Ru", "Ru", "Ru", "Ru", "Ru", "Ru", "Ru", "Ru", "Ru", "Ru", "Ru", "Ru", "Ru", "Ru", "Ru", "Ru", "Ru", "Ru", "Ru", "Ru", "Ru", "Ru", "Ru", "Ru", "Ru", "Ru", "Ru", "Ru", "Ru"], "positions_angstrom": [[0.687, 1.26, 5.5], [0.687, 3.776, 5.5], [0.687, 6.292, 5.5], [0.687, 8.807, 5.5], [0.687, 11.323, 5.5], [-4.344, 11.323, 5.5], [-0.688, 13.839, 5.5], [4.344, 3.776, 5.5], [-0.688, 3.776, 5.5], [-0.688, 6.292, 5.5], [-0.688, 8.808, 5.5], [-0.688, 11.323, 5.5], [-3.866, 12.581, 6.179], [1.165, 2.517, 6.179], [1.165, 5.033, 6.179], [1.165, 7.549, 6.179], [1.165, 10.065, 6.179], [-3.866, 10.065, 6.179], [-1.166, 12.581, 6.179], [3.866, 2.518, 6.179], [3.866, 5.034, 6.179], [-1.166, 5.034, 6.179], [-1.166, 7.549, 6.179], [-1.166, 10.065, 6.179], [-0.0, 0.001, 7.237], [-0.0, 2.517, 7.237], [-0.0, 5.033, 7.237], [-0.0, 7.549, 7.237], [-0.0, 10.065, 7.237], [-0.0, 12.581, 7.237], [-2.516, 12.581, 6.983], [2.516, 2.517, 6.983], [2.516, 5.033, 6.983], [2.516, 7.549, 6.983], [-2.516, 7.549, 6.983], [-2.516, 10.065, 6.983], [2.516, 1.259, 7.928], [2.516, 3.775, 7.928], [2.516, 6.291, 7.928], [-2.516, 6.291, 7.928], [-2.516, 8.806, 7.928], [-2.516, 11.322, 7.928], [-0.0, 1.259, 8.072], [-0.0, 3.775, 8.072], [-0.0, 6.291, 8.072], [-0.0, 8.807, 8.072], [-0.0, 11.323, 8.072], [-0.0, 13.838, 8.072], [1.258, 1.258, 8.896], [1.258, 3.774, 8.896], [1.258, 6.29, 8.896], [1.258, 8.806, 8.896], [1.258, 11.322, 8.896], [-3.774, 11.322, 8.896], [-1.258, 13.838, 8.896], [3.774, 3.774, 8.896], [-1.258, 3.774, 8.896], [-1.258, 6.29, 8.896], [-1.258, 8.806, 8.896], [-1.258, 11.322, 8.896], [-3.749, 12.579, 9.784], [1.282, 2.515, 9.784], [1.281, 5.032, 9.784], [1.281, 7.548, 9.784], [1.281, 10.062, 9.786], [-3.749, 10.063, 9.785], [-1.279, 12.581, 9.785], [3.751, 2.516, 9.783], [3.749, 5.031, 9.784], [-1.283, 5.032, 9.784], [-1.282, 7.548, 9.785], [-1.281, 10.064, 9.785], [0.0, -0.002, 10.616], [-0.002, 2.513, 10.615], [-0.001, 5.032, 10.616], [-0.001, 7.549, 10.618], [-0.0, 10.063, 10.622], [0.002, 12.58, 10.621], [-2.512, 12.58, 10.734], [2.517, 2.514, 10.734], [2.514, 5.03, 10.738], [2.514, 7.547, 10.736], [-2.517, 7.547, 10.737], [-2.514, 10.064, 10.735], [2.522, 1.259, 11.663], [2.516, 3.768, 11.666], [2.513, 6.29, 11.667], [-2.521, 6.287, 11.668], [-2.518, 8.805, 11.666], [-2.51, 11.324, 11.663], [0.006, 13.84, 11.467], [-0.002, 1.252, 11.461], [-0.003, 3.772, 11.458], [0.0, 6.293, 11.463], [0.0, 8.804, 11.471], [0.005, 11.321, 11.469], [1.174, 1.261, 12.463], [1.169, 3.772, 12.475], [1.168, 6.295, 12.478], [1.166, 8.811, 12.479], [1.177, 11.331, 12.473], [-3.847, 11.334, 12.468], [-1.163, 13.828, 12.475], [3.859, 3.758, 12.476], [-1.176, 3.768, 12.474], [-1.175, 6.284, 12.472], [-1.179, 8.799, 12.475], [-1.168, 11.314, 12.471], [-4.197, 12.597, 13.274], [0.775, 2.515, 13.25], [0.774, 5.029, 13.238], [0.786, 7.552, 13.267], [0.8, 10.077, 13.271], [0.819, 12.599, 13.266], [-0.782, 12.567, 13.259], [4.242, 2.5, 13.271], [-0.791, 2.506, 13.237], [-0.771, 5.026, 13.252], [-0.815, 7.535, 13.282], [-0.798, 10.054, 13.271], [0.985, 10.389, 15.34], [3.588, 11.883, 15.197], [1.349, 13.095, 15.275], [-0.724, 14.722, 15.324], [3.962, 14.589, 15.277], [1.691, 15.702, 15.21], [-0.131, 17.495, 15.213], [-2.318, 18.818, 15.347], [2.251, 18.687, 15.324], [0.054, 20.104, 15.23], [-1.776, 21.883, 15.161], [0.682, 22.819, 15.32], [2.601, 10.479, 17.375], [5.061, 11.693, 17.374], [3.015, 13.204, 17.36], [0.909, 14.657, 17.396], [0.481, 11.932, 17.384], [3.396, 15.904, 17.372], [1.362, 17.396, 17.396], [-0.777, 18.82, 17.363], [-1.179, 16.148, 17.364], [1.722, 20.101, 17.382], [-0.384, 21.563, 17.34], [-2.842, 20.349, 17.362], [1.032, 10.495, 19.478], [3.548, 11.753, 19.478], [1.452, 13.22, 19.478], [-0.645, 14.688, 19.478], [3.968, 14.478, 19.478], [1.871, 15.946, 19.478], [-0.226, 17.414, 19.478], [-2.322, 18.881, 19.478], [2.29, 18.672, 19.478], [0.194, 20.139, 19.478], [-1.903, 21.607, 19.478], [0.613, 22.865, 19.478], [2.57, 10.425, 21.606], [5.086, 11.683, 21.606], [2.989, 13.151, 21.606], [0.892, 14.618, 21.606], [0.473, 11.893, 21.606], [3.408, 15.876, 21.606], [1.312, 17.344, 21.606], [-0.785, 18.812, 21.606], [-1.204, 16.086, 21.606], [1.731, 20.069, 21.606], [-0.366, 21.537, 21.606], [-2.881, 20.279, 21.606]]}, "run_times": ["search of a film's placings with PET-MAD (168 atoms): 117 s on 16 vCPUs (AMD EPYC).", "r²SCAN+rVV10 relaxation of a slab, 5 runs (48 to 168 atoms): 69 to 643 s each on 16 vCPUs (AMD EPYC, Intel Xeon).", "r²SCAN+rVV10 levels of a slab (168 atoms): 179 s on 16 vCPUs (Intel Xeon)."]}